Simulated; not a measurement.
{"formula": "NbMnPd6", "space_group": "P4/mmm", "property": "electric field gradients and quadrupole couplings", "method": {"name": "r²SCAN", "program": "our DFT code", "known_error": "In our tests on 74 crystals, none a known magnet or with a U, 83 quadrupole couplings lay typically 10% from the measured ones, but small ones can be far off, and in four salts with nearly degenerate d orbitals Fe's Mössbauer splittings were mostly 1.6 to 3 times too large."}, "notes": ["The gradients are for atoms at rest. Vzz is the tensor's principal value of largest size. A coupling is the size of eQVzz/h, for the isotope's tabulated quadrupole moment Q (Stone, IAEA, INDC(NDS)-0833, 2021). A site's number counts its element's sites in the structure's order.", "The gradients are those of the magnetic state, whose order, uneven filling of the orbitals or slight distortion can give a site a gradient or an asymmetry that the structure's symmetry forbids. Where it makes a site's atoms differ, the largest is given. An NQR line leaves out the hyperfine field of that order, which would split it.", "The remaining notes are on the crystal's structure and ground state.", "r²SCAN can give a metal moments that are too large, or that the real one lacks, and can choose the wrong order."], "caution": "Some of these results are doubtful; see the notes after them.", "structure": {"cell": {"a": 3.927, "c": 7.829}, "sites": [["Nb", "1a", 0, 0, 0], ["Mn", "1b", 0, 0, 0.5], ["Pd", "1c", 0.5, 0.5, 0], ["Pd", "1d", 0.5, 0.5, 0.5], ["Pd", "4i", 0, 0.5, 0.2455]], "relaxed_in": "r²SCAN", "starting_structure": "a calculated one from the Alexandria database"}, "values": {"sites": {"Nb": {"Vzz_1e21_V_per_m2": -0.8, "asymmetry": 0.0, "Vzz_axis": "along c", "isotope": "93Nb", "quadrupole_coupling_size_MHz": 6.22, "highest_NQR_line_MHz": 1.04}, "Mn": {"Vzz_1e21_V_per_m2": 0.79, "asymmetry": 0.0, "isotope": "55Mn", "quadrupole_coupling_size_MHz": 6.29, "highest_NQR_line_MHz": 1.89}, "Pd1": {"Vzz_1e21_V_per_m2": -9.91, "asymmetry": 0.0, "isotope": "105Pd", "quadrupole_coupling_size_MHz": 158, "highest_NQR_line_MHz": 47.5}, "Pd2": {"Vzz_1e21_V_per_m2": -3.83, "asymmetry": 0.0, "isotope": "105Pd", "quadrupole_coupling_size_MHz": 61.2, "highest_NQR_line_MHz": 18.4}, "Pd3": {"Vzz_1e21_V_per_m2": -7.05, "asymmetry": 0.15, "isotope": "105Pd", "quadrupole_coupling_size_MHz": 113, "highest_NQR_line_MHz": 33.6}}}, "ground_state": {"method": "r²SCAN", "program": "our DFT code", "energy_above_hull_meV_per_atom": 0, "magnetic_order": "ferromagnetic", "kind_of_order_is_decided_in_this_method": false}, "notes_on_the_results": {"notes": ["By Löwdin's projections, Nb's d orbitals hold 4.02 electrons, and dxy + dx²−y² − (dxz + dyz)/2 − dz² is −0.01, with z along the axis of Vzz. These counts move charge from anions to cations, so they compare only between sites with like neighbours, and to about 0.03 electron. A positive imbalance makes Vzz more positive, but uneven p orbitals, which aren't counted, often outweigh it.", "The gradient at Pd1, Pd2 and Pd3 is what is left of large parts that cancel. In our repeats of gradients over 0.3 × 10²¹ V/m² that passed our other checks, our DFT code's and VASP's sizes differed by over a quarter at 3 of 36 sites of Pd and 12 of 55 of Pt.", "At Mn, Pd1, Pd2 and Pd3, a coarser mesh of k-points may change the gradient by up to a quarter, or by 0.04 × 10²¹ V/m² where it is small.", "The remaining notes are on the crystal's structure and ground state.", "The magnetic order is undecided, since the lowest states are too close to rank with confidence."]}, "run_times": {"this_property": ["Our DFT code, r²SCAN single point with electric field gradients, 2 runs (8 atoms, spin-polarised): 41 s (1,536 k-points) and 67 s (3,150 k-points) on 16 vCPUs (AMD EPYC).", "Our DFT code, r²SCAN single point (8 atoms, 784 k-points, spin-polarised): 97 s on 4 vCPUs (AMD EPYC).", "Together these used 35 vCPU-minutes."]}}